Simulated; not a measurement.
{"property": "core-level binding energies and their shifts (XPS)", "surface": "Si(100)-(2×1), with one OH and one H on each dimer, and every OH on the same side of the row", "species": "N2H4 (hydrazine), adsorbed whole. No atom of it is within bonding distance of the surface. It accepts 2 hydrogen bonds.", "structure_from": "r²SCAN+rVV10 in our DFT code relaxed it, after a search with a learned potential. It's the lowest structure found in which the adsorbate stays whole, and its reactions, which may lead lower, weren't searched for. In that functional it lies at -0.86 eV from the clean slab and the free adsorbate.", "series": ["Core levels after adsorption of N2H4 on the hydroxylated (100) faces of Si and Ge, changing the share of Ge", "Core levels after adsorption of N2H4 on Si(100), changing how the surface is ended"], "slab": "The slab was cut from the bulk crystal, with 7 atomic layers and an H-capped back. The lowest 2 layers and their H are held. The best arrangements from annealing with the learned potential PET-MAD-S were at most 0.01 eV lower in DFT. Here its cell has 56 Si, 28 H, 4 O and 2 N in all, on 1.18 nm², which makes 0.85 of the added species per nm². The clean face is metastable, as a rearranged form of a slab of 84 atoms lies about 0.8 eV lower in r²SCAN+rVV10.", "definition": "A binding energy is the energy that takes one electron out of that atom's core shell, with the other electrons relaxed and the nuclei held, as in the main line of an X-ray photoelectron spectrum (XPS). It counts from the clean face's vacuum level, with the substrate's own lines held where they are on the clean face, as spectra are aligned in practice. A measured spectrum counts from the sample's Fermi level, and so lies several eV lower, so it's the distances between the lines here, the substrate's included, that compare with one. A shift is this line less the other, so that a positive one is a higher binding energy. Its initial-state part is the change in the depth of the shell's Kohn–Sham level without a hole, and its final-state part is the rest, which is negative where the hole is better screened. Satellites, multiplets and vibrations are left out.", "method": "Plane-wave PAW DFT in VASP 6.6.1, in r²SCAN, HSE06 and PBEsol, all on that one structure, with a cutoff of 450 eV, real-space projectors, Gaussian smearing of 0.05 eV, a shifted 2×2 mesh, and the Coulomb kernel cut off across the vacuum. The PAW files are Si_GW, H, O and N_GW. Each energy is the difference of two self-consistent total energies, with and without the hole (ΔSCF). The hole is spherical and has no spin, and the rest of the core is frozen. The runs have no spin. The electron leaves the slab. Our own classical correction turns the thin slab, with a hole in every cell, into a thick solid with one hole. It treats the hole as a charge in a layered dielectric (after Komsa and Pasquarello, Phys. Rev. Lett. 110, 095505, 2013), whose permittivity is the slab's own answer to a field in r²SCAN. With a hole the bands' fillings are held, with few or no empty bands, so VASP's warnings of too few bands and of their order are expected. The energy is minimised until a step gains under 3 meV, or for at most 16 steps (twice, if those still gain over 30), in PBEsol from the ground state's orbitals, and then in each other functional from the last one's. That aims at the state which grows out of the ground state, though where the hole pulls an empty level down, electrons can drift into it. HSE06 took one point of that mesh, plus r²SCAN's change from there to the whole mesh. Charges are Bader's, from critic2, and count the hole's own. They're only a rough guide to a shift, since a hole makes its atom's basin swell, and the border between two atoms of one element moves easily. So a species' gain of Bader electrons overstates what the hole draws from the slab, most of all where its atom is bonded to the surface. A bond here is a distance within about 0.4 Å of the sum of two covalent radii.", "scale": "The calculation gives only differences, so each functional is made to match one measured line of each element, which no shift depends on: N 1s at 405.52 eV in NH3 gas (as given by Jana and Herbert, 2023); Si 2p3/2 at 107.1 eV in SiH4 gas (our estimate from the 107.3 eV that Ozaki et al., 2016 give for Si 2p, which we take for the doublet's centre).", "known_errors": "Our lab check was on bare and ended faces of Si, Ge, diamond and SiC, small organic molecules on Si and Ge, and bare III–V faces. r²SCAN missed 31 measured shifts between two lines of one element in one sample by 0.12 eV on average, or 25% of their mean size (HSE06 by 0.12 eV and PBEsol by 0.14 eV), and by 0.6 at most, and had the right sign in 24 of the 25 of 0.2 eV or more. It missed 6 distances between lines of unlike elements by 0.17 eV on average, or 0.06% (HSE06 by 0.16 eV and PBEsol by 0.24 eV), and by 0.3 at most. In a change of those from one species or surface to another it missed by 0.23 eV, or 25% of the changes' mean size. That met our own marks. On the molecules by which we chose the PAW files, r²SCAN's shifts differed on average from those of all-electron PySCF, whose whole core relaxes, by 0.04 eV for N (1%; 8 molecules; 0.02 eV in the final-state part alone) and 0.18 eV for Si (7%; 6 molecules; 0.11 eV in the final-state part alone). In tests on a few insulators and semiconductors, a line moved by 0.03 eV on average and 0.16 at most with the holes twice as far apart, at the same coverage (21 holes, in PBEsol); by 0.03 eV on average and 0.10 at most with a thicker slab (9 holes, in PBEsol); by 0.01 eV on average and 0.08 at most with a finer k-mesh (15 holes, in PBEsol); by 0.03 eV on average and 0.13 at most with a cutoff of 600 eV and exact projectors (9 holes, in r²SCAN). No shift of a surface species from a free molecule was checked against measurements, and such a one also has the error of the face's vacuum level. The lines are for this coverage, and include the field of the species in the other cells. In three PBEsol tests outside metals, a quarter of the coverage moved a line by 0.14 to 0.37 eV, or 14 to 27% of the species' change to the vacuum level. A line also depends on its structure: bonds 0.02 Å shorter moved one molecule's Hf 4f by 0.22 eV.", "substrate": {"about": "Its own lines are of a hole on one atom near the clean slab's middle, which is only 6 Å under its outermost atoms, moved by their initial-state shifts to the mean of that element's atoms there.", "binding_energy_eV": {"Si 2p3/2": {"r²SCAN": 103.57, "HSE06": 103.68, "PBEsol": 103.71}}, "standard_deviation_of_those_atoms'_levels_in_r²SCAN_eV": {"Si": 0.15}, "electronic_permittivity_in_the_slab's_middle_in_r²SCAN": 11.1, "change_of_the_vacuum_level_from_the_clean_face's_in_r²SCAN_eV": -0.57}, "lines": [{"line": "N 1s", "atom": "N1", "which_is": "N in N2H4 (which has no bond to the surface), bonded to 2 H and N", "atoms_like_it_with_itself": 2, "bond_lengths_ang": {"H": [1.02, 1.02], "N": [1.43]}, "hydrogen_bonds": ["accepted from O, 1.76 Å from the H"], "height_over_the_clean_face's_outermost_heavy_atom_ang": 0.8, "binding_energy_eV": {"r²SCAN": 405.61, "HSE06": 405.65, "PBEsol": 405.57}, "shifts": [{"from": "free N2H4's N bonded to 2 H and N", "eV": {"r²SCAN": -0.35, "HSE06": -0.34, "PBEsol": -0.43}, "initial-state_part_in_r²SCAN_eV": 1.59, "final-state_part_in_r²SCAN_eV": -1.94}], "in_r²SCAN": {"bader_charge_without_and_with_the_hole_e": [-0.84, -0.97], "species'_gain_of_bader_electrons_with_the_hole": 0.16, "range_of_the_like_atoms'_initial-state_shifts_from_this_one_eV": [0.0, 0.08], "correction_for_the_hole's_images_already_included_eV": 2.9}}], "agreement_of_the_functionals": {"shifts_whose_sign_they_agree_on": 1, "shifts_whose_sign_they_disagree_on": 0, "their_mean_span": "0.09 eV, or 25% of the shifts' mean size"}, "structure": {"about": "In Å, with z along the outward normal. The atoms with lines are numbered, and the rest of the species and the slab's nearest atoms follow.", "cell_ang": [[10.872, 0.0, 0.0], [0.0, 10.872, 0.0], [0.0, 0.0, 23.0]], "atoms": ["N1 0.00 0.00 0.00", "N 0.21 -1.12 0.88", "H -0.78 -0.22 -0.61", "H -0.23 0.85 0.50", "H -0.38 -1.07 1.70", "H 1.18 -1.10 1.16", "H -0.11 -2.49 -0.16", "H 1.65 0.00 -0.60", "H -3.08 -0.01 -0.91", "H -0.39 2.75 -0.91", "O 2.59 -0.30 -0.70", "O -0.48 -3.15 -0.80", "Si -3.46 0.36 -2.31", "Si -1.65 1.27 -3.52"]}, "run_times": ["the ground state of a slab in VASP, in PBEsol and then r²SCAN, with its answer to a field (90 atoms): 346 s on 16 vCPUs (Intel Xeon).", "the ground state of a slab in VASP, in PBEsol and then r²SCAN and then HSE06 (90 atoms): 664 s on 16 vCPUs (Intel Xeon).", "a core hole of a slab in VASP, in PBEsol and then r²SCAN (90 atoms): 409 s on 16 vCPUs (AMD EPYC).", "a core hole of a slab in VASP, in PBEsol and then r²SCAN and then HSE06 (90 atoms): 280 s on 16 vCPUs (Intel Xeon)."]}